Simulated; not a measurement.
{"fragment": "Mo(N(CH3)2)4", "formula": "MoC8H24N4", "covered_by": "O*, 16 in the cell, or 9.1 a nm²", "face": "Mo(110)", "about": "Part of a network of reactions for the thermal atomic layer deposition of Mo on itself. The slab was cut from the crystal at rev-vdW-DF2's lattice (a = 3.149 Å), and is 6.7 Å thick, with its lowest 50% of atoms held. In rev-vdW-DF2's tests of this slab with Cl, CO and an adatom, a finer k-mesh than the energies' moved an energy of adsorption by up to 0.03 eV (1.5%), a wider cell (where the site was the same) by 0.02 eV (0.8%), and more held layers by 0.02 eV (0.9%), where the percentages are of those energies' mean size. ", "method": "Plane-wave PAW DFT in our DFT code. rev-vdW-DF2 made the structures and vibrations, from starts that learned potentials proposed, and r²SCAN+rVV10, optB88-vdW and RPBE are single points on those structures. optB88-vdW is close kin to rev-vdW-DF2, so their agreement shows little. RPBE has no dispersion, so it binds large fragments too weakly, to the slab and to each other. A star marks what is adsorbed. Energies are electronic, with no zero-point energy unless they say so. PET-MAD ran with D3 dispersion. The slab is Mo100, with its lowest 50 atoms held, in a cell of 1.75 nm² by 27.5 Å, with a dipole correction. Its k-mesh is 2×2 shifted for structures and 3×3 for energies, which are extrapolated from a Gaussian smearing of 0.2 eV. Each energy had a search for lower electronic states. rev-vdW-DF2's also tested for a magnet, and the other methods have spin only where it found one. In a bond or a structure the slab's atoms are marked (s) and the layer's (l), and z is from the slab's highest atom under the layer alone. Atoms count as bonded within 1.22 times the sum of their covalent radii plus 0.1 Å, and hollows of different stacking aren't told apart. Wavenumbers are with the slab held still, so by the reduced mass the stretch of a bond to one of its atoms is too low, by up to about half where that atom is much the lighter. The layer is held still too, so the stretch of a heavy atom's bond to one of its light atoms can be several times too low. The layer's copies are spectators, and whatever the equation names is added to them. Every structure has that same count, which stay whole on the slab but are arranged anew, and its energy is taken against the layer alone, as its own search arranged it, which needn't be the lowest way. What is added can squeeze the spectators into the rest of a small cell, which can cost more than on a wide face at this coverage. Only a metal atom that is added, bare or in a complex, may bond to spectators, and not if one of its ligands is their like. Any other bond to one counts as another species, and so as another step. Whether such a layer would form, or last at a process's temperature, isn't tested here.", "the_layer_alone_in_rev-vdW-DF2": {"copies_by_their_bonds": {"O to 3 Mo": 15, "O to 4 Mo": 1}}, "known_errors": ["Against 9 binding energies of H, O and small molecules on Ru, Rh and Ir, derived from measurements, the mean absolute error was 0.33 eV (29% of the mean size) in rev-vdW-DF2, 0.49 (43%) in r²SCAN+rVV10, 0.33 (29%) in optB88-vdW and 0.29 (25%) in RPBE. In rev-vdW-DF2, all of them were too strong. RPBE's error is mostly that of NH₃ and two alkanes, which it binds too weakly or not at all. In rev-vdW-DF2, 7 differences between them of over 0.2 eV (0.61 on average) were 25% off, and 100% had the right sign. So rev-vdW-DF2 missed our pass mark (0.2 eV and 25%, with differences under 50% off and 85% right in sign). Trends between faces are barely tested. No measured case had a halogen, a precursor or a large ligand, or was on Mo or a compound.", "In all 26 whole reactions that were checked against tabulated enthalpies (of metal halides, carbonyls and RuO₄), all four methods put the way from the gaseous precursor to the film too far uphill, by a mean 1.6 to 1.9 eV a molecule (47% to 57% of the mean size). Their spread doesn't show this error, and how it's shared among the steps is unknown.", "That check is of clean faces. Among spectators only two values were checked, water's binding among O on Ru and CO's barrier to burning among O on Rh (with 0.44 of a layer, against the measured 0.5), and the mean absolute error was 0.18 eV (20% of the mean size) in rev-vdW-DF2, 0.33 (37%) in r²SCAN+rVV10, 0.18 (21%) in optB88-vdW and 0.27 (30%) in RPBE. These are too few for a pass.", "A lower arrangement may exist. A fragment that is no step's reactant has seldom had such a start.", "Of 161 random states and tops on covered faces, a search twice as long from another seed found one lower by over 0.1 eV for 29 (18%), by 1.12 eV at most, and only a higher one for 25. It found one for 1 of the 2 that had none.", "In 14 random cases with no spin in the narrower cells, VASP's r²SCAN+rVV10 gave the saddles' heights over their two ends within 0.008 eV of this program's on average (1.0% of their mean size), and 0.04 eV at worst."], "search": "The learned potential PET-MAD relaxed 56 starts, and then 32 changes to the lowest. The starts brought the free molecule down onto the layer or into a hole in it, or took its poses from the clean face, so a lower form may lie behind a barrier. Some were set aside, as it broke up (4 starts). Another learned potential relaxed the lowest again. DFT relaxed 5 of the proposed structures.", "reaction": "Mo(N(CH3)2)4(g) → Mo(N(CH3)2)4*", "its_energy_eV": {"covered": {"rev-vdW-DF2": -3.4, "r²SCAN+rVV10": -3.83, "optB88-vdW": -3.42, "RPBE": 0.36, "range": "4.19 eV, 152% of their mean size (0.43 eV without RPBE)", "signs": "differ, but only by RPBE's"}, "clean": {"rev-vdW-DF2": -4.01, "r²SCAN+rVV10": -4.4, "optB88-vdW": -3.98, "RPBE": -0.48}}, "rise_from_the_clean_face_eV": {"rev-vdW-DF2": 0.61, "r²SCAN+rVV10": 0.57, "optB88-vdW": 0.56, "RPBE": 0.83, "range": "0.27 eV, 42% of their mean size (0.05 eV without RPBE)", "signs": "agree"}, "entrance": "PET-MAD pressed the molecule through the layer onto the slab and lifted it off in several ways, and DFT relaxed only the highest point of the lowest one or two, with the height of its centre held and springs that keep its bonds from stretching far, which can raise it. A point whose layer then moved by over 0.8 Å is passed over, so the easiest way in may be lower. It lay 3.6 Å from the slab, and at -1.27 eV against the free molecule in rev-vdW-DF2. So no clear barrier over the gas was seen, but the potential may hide one further in. The layer moved by up to 0.5 Å in that relaxation, so a point further in may lie higher.", "in_rev-vdW-DF2": {"bonded": "Mo to 3 Mo; N to 1 Mo (×3); H to 1 Mo", "bonded_on_the_clean_face": "Mo to 4 Mo; N to 1 Mo (×3)", "bonds_to_the_slab_Å": {"Mo1–Mo(s)": [2.74, 2.94, 2.98], "N6–Mo(s)": [2.24], "N15–Mo(s)": [2.24], "H23–Mo(s)": [2.17], "N24–Mo(s)": [2.18]}, "own_bonds_Å": {"Mo1–N6": 2.08, "C2–N6": 1.49, "N6–C7": 1.49, "Mo1–N15": 2.07, "C11–N15": 1.48, "N15–C16": 1.49, "Mo1–N24": 2.13, "C20–N24": 1.48, "N24–C25": 1.48, "Mo1–N33": 2.03, "C29–N33": 1.47, "N33–C34": 1.46}, "bader_charge_e": -0.07, "bader_charges_e": {"Mo1": 1.43, "C2": 0.25, "N6": -1.09, "C7": 0.27, "C11": 0.27, "N15": -1.09, "C16": 0.25, "C20": 0.24, "N24": -1.06, "C25": 0.27, "C29": 0.31, "N33": -1.03, "C34": 0.33}, "work_function_eV": {"the_layer_alone": 5.62, "with_it": 4.07}, "wavenumbers_cm-1": "65 70 78 102 116 122 138 143 157 167 170 191 206 207 221 226 233 242 251 256 269 273 287 299 311 316 330 342 359 378 395 447 463 476 481 518 524 542 547 866 871 874 910 958 974 976 1014 1030 1038 1049 1050 1068 1074 1078 1097 1097 1106 1107 1114 1140 1167 1171 1208 1337 1365 1370 1375 1381 1392 1397 1401 1403 1413 1414 1416 1421 1423 1430 1434 1436 1438 1441 1456 1460 1461 1472 1495 2612 2870 2875 2899 2900 2902 2903 2909 2929 2936 2944 2968 2968 2982 2993 2994 2997 3033 3033 3040 3049 3064 3081 3102", "to_the_nearest_spectators_Å": ["H3–O(l) 2.26", "H4–O(l) 2.27", "H17–O(l) 2.30"], "structure_Å": "Mo1 0.00 0.00 2.35; C2 -0.79 2.83 2.81; H3 -1.77 2.47 2.49; H4 -0.71 3.89 2.49; H5 -0.71 2.83 3.91; N6 0.32 2.05 2.20; C7 1.56 2.54 2.87; H8 1.64 3.63 2.74; H9 2.46 2.08 2.45; H10 1.52 2.31 3.95; C11 -1.80 -2.32 2.81; H12 -2.76 -2.82 2.63; H13 -1.01 -2.96 2.40; H14 -1.65 -2.22 3.90; N15 -1.81 -0.98 2.17; C16 -2.91 -0.23 2.83; H17 -3.88 -0.70 2.58; H18 -2.96 0.81 2.49; H19 -2.81 -0.27 3.93; C20 1.65 -2.67 2.47; H21 2.65 -3.09 2.62; H22 1.04 -2.88 3.37; H23 1.10 -3.24 1.67; N24 1.73 -1.23 2.13; C25 2.96 -0.68 2.75; H26 2.93 -0.70 3.85; H27 3.83 -1.28 2.43; H28 3.13 0.35 2.42; C29 -0.73 0.52 5.19; H30 -1.42 1.13 4.61; H31 -1.33 -0.14 5.84; H32 -0.16 1.20 5.86; N33 0.19 -0.26 4.35; C34 0.97 -1.08 5.27; H35 0.29 -1.71 5.88; H36 1.67 -1.75 4.77; H37 1.54 -0.45 5.98; Mo(s) -1.44 -0.92 -0.04; Mo(s) 1.27 -0.77 0.05; Mo(s) 0.42 1.77 -0.01; Mo(s) 2.20 -3.43 -0.19; O(l) -3.51 2.52 1.05; O(l) -1.83 5.24 1.06; O(l) -5.45 0.04 1.07"}, "doubts": ["Some of these results are doubtful; see the notes after them."], "notes_on_the_results": {"doubts": ["In rev-vdW-DF2 1 of 4 starts of Mo(N(CH3)2)4* on the clean face didn't stay as they were. The lowest of those became Mo(N(CH3)2)3* + N(CH3)2*, 0.15 eV above the given state, which may be short-lived."]}, "run_times": ["a search for a fragment's layers with the learned potential PET-MAD (137 atoms): 3,365 s on 16 vCPUs (AMD EPYC).", "anneals by molecular dynamics, and relaxations with a learned potential, and not DFT (116 atoms): 121 s on one shared H100.", "relaxations with a learned potential, and not DFT, 2 runs (116 to 153 atoms): 2 s each on one shared H100.", "rev-vdW-DF2 relaxation of a slab in our DFT code, 9 runs (116 to 153 atoms): 97 to 1,853 s each on 16 vCPUs (AMD EPYC).", "rev-vdW-DF2 single point on a slab in our DFT code, with a search for lower electronic states, 3 runs (116 atoms): 69 to 389 s each on 16 vCPUs (AMD EPYC).", "a search for a fragment's poses with the learned potential PET-MAD (137 atoms): 849 s on 16 vCPUs (AMD EPYC).", "a search for a fragment's poses among spectators with the learned potential PET-MAD (153 atoms): 1,537 s on 16 vCPUs (AMD EPYC).", "a run of our DFT code that needed more memory, 3 runs (116 to 153 atoms): 214 to 295 s each on 16 vCPUs (AMD EPYC).", "rev-vdW-DF2 single point on a slab in our DFT code, with a search for lower electronic states, 4 runs (116 to 153 atoms): 346 to 1,145 s each on 32 vCPUs (AMD EPYC, Intel Xeon).", "r²SCAN+rVV10 single point on a slab in our DFT code, with a search for lower electronic states, 3 runs (116 to 153 atoms): 446 to 479 s each on 16 vCPUs (AMD EPYC).", "optB88-vdW single point on a slab in our DFT code, with a search for lower electronic states, 3 runs (116 to 153 atoms): 127 to 182 s each on 16 vCPUs (AMD EPYC).", "RPBE single point on a slab in our DFT code, with a search for lower electronic states, 3 runs (116 to 153 atoms): 114 to 378 s each on 16 vCPUs (AMD EPYC, Intel Xeon).", "rev-vdW-DF2 force constants of an adsorbate by finite differences in our DFT code, 7 runs (153 atoms): 1,415 to 4,830 s each on 16 vCPUs (AMD EPYC, Intel Xeon).", "rev-vdW-DF2 relaxation with a molecule's height held in our DFT code, with the learned potential PET-MAD choosing the steps, 2 runs (153 atoms): 1,384 to 6,187 s each on 16 vCPUs (AMD EPYC, Intel Xeon).", "r²SCAN+rVV10 single point on a slab in our DFT code, with a search for lower electronic states (153 atoms): 1,393 s on 32 vCPUs (Intel Xeon).", "optB88-vdW single point on a slab in our DFT code, with a search for lower electronic states (153 atoms): 1,174 s on 32 vCPUs (Intel Xeon).", "RPBE single point on a slab in our DFT code, with a search for lower electronic states (153 atoms): 462 s on 32 vCPUs (Intel Xeon)."]}